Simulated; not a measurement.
{"formula": "Ta9VO25", "space_group": "I-4", "property": "point defect", "of": {"defect": "Si on V's site"}, "method": {"name": "HSE06 supercell at one k-point, with the atoms held where r²SCAN left them after a search in PBEsol, and corrected for its size", "program": "VASP 6.6.1, with our DFT code for the band gap and the permittivities, and pydefect 0.10.1 for the correction", "known_error": "Only two deep acceptors' levels were checked, which were 0.06 and 0.13 eV deeper than measured; it binds localised holes less deeply than our study in r²SCAN, by up to 2 eV in the widest gaps."}, "notes": ["Charges from +1 to −1 were calculated, in a supercell of 105 atoms whose images lie 11.5 Å apart. There, at one mean-value k-point, away from Γ, VASP relaxed seven defect structures with PBEsol, and then, with r²SCAN, the best at each charge that the defect held. A relaxation stops, often at its first step in the second functional, once it is predicted to gain under 4 meV more in the first or 8 meV in the second, and that gain is counted. One that runs out of steps may have up to 50 meV left. The size correction (after Kumagai and Oba) uses a static permittivity of 35 to 55 by axis.", "VASP then ran HSE06 on three of the defect's structures and on the perfect cell, with the atoms held. Those are the states that were stable in r²SCAN or might become so, and the hybrid hasn't tested any other charge. The valence-band top is the perfect cell's highest level, moved by r²SCAN's step from its k-point to the true top, and the gap of 4.0 eV is HSE06's by our DFT code. These values leave out spin–orbit coupling, which hardly changes the ground state's gap.", "This Si has no valence electron left to give once the defect's charge is −1, so at +1 the further holes are on the host's atoms, some of which may have formed a new bond. Only the nearest neighbours are listed, so longer bonds may be left out.", "In such a compound of Ta and V, HSE06's gap may be too wide as well as too narrow, and the levels' depths err with it.", "The remaining notes are on the crystal's structure and ground state.", "In our tests on thirteen oxides of pentavalent V, the gap in r²SCAN was from 13% narrower than the measured one to 30% wider, and more often wider."], "caution": "Some of these results are doubtful; see the notes after them.", "structure": {"cell": {"a": 15.734, "c": 3.828}, "sites": [["Ta", "2a", 0, 0, 0], ["Ta", "8g", 0.1033, 0.2201, 0.9984], ["Ta", "8g", 0.1184, 0.6764, 0.997], ["V", "2c", 0, 0.5, 0.25], ["O", "2b", 0, 0, 0.5], ["O", "8g", 0.0114, 0.7211, 0.9954], ["O", "8g", 0.052, 0.1157, 0], ["O", "8g", 0.0563, 0.4275, 0.4885], ["O", "8g", 0.1128, 0.2524, 0.4975], ["O", "8g", 0.1475, 0.6585, 0.5024], ["O", "8g", 0.1767, 0.7833, 0.0066]], "relaxed_in": "r²SCAN", "starting_structure": "a calculated one from the Materials Project"}, "values": {"host_band_gap_eV": 4.05, "stable_charges": null, "transition_levels": [{"charges": "+1/0", "above_valence_band_eV": null, "below_conduction_band_eV": null}, {"charges": "0/-1", "above_valence_band_eV": null, "below_conduction_band_eV": null}]}, "ground_state": {"method": "r²SCAN", "program": "our DFT code", "energy_above_hull_meV_per_atom": 0, "magnetic_order": "none"}, "notes_on_the_results": {"notes": ["As the Fermi level rises through the gap, the defect's charge seems to go from +1 to 0, then −1. (+1/0) isn't settled: at a charge of 0, the study in r²SCAN, with self-interaction taken out, traps its hole, and the hybrid binds it less than that study does, and by under 0.6 eV if at all, on a structure from that study. The charge of +1 may not be stable at all, since the state at a charge of 0 may lie lower. (0/−1) isn't settled: at a charge of 0, the study in r²SCAN, with self-interaction taken out, traps its hole, and the hybrid binds it less than that study does, and by under 0.6 eV if at all, on a structure from that study. Whatever that state's energy, the charges +1 and −1 cross 0.52 eV above the valence-band top and 3.53 eV below the conduction-band bottom, so the acceptor level is at least that deep.", "Counting from the valence-band top, the study from r²SCAN's energies, in the same gap, has (0/−1) at 0.96 eV. That study's energy at a charge of 0 isn't plain r²SCAN's, whose self-interaction tends to spread a carrier. The trapped hole's energy is taken from its orbital, as calculated in the same structure without that carrier.", "At a charge of −1, it has 4 O at 1.64 Å, where V had 4 O at 1.71 Å. At a charge of +1, it has 4 O at 1.56 to 1.69 Å, where V had 4 O at 1.71 Å, and lies 0.3 Å off the site, and one O atom has moved 0.8 Å off its site.", "At a charge of +1, HSE06 leaves a force of 0.8 eV/Å, net of any in the perfect cell, on an atom, so that state might gain up to some tenths of an eV by relaxing. With self-interaction taken out, the study in r²SCAN traps a hole 0.96 eV from the valence-band top, at a charge of 0. Methods can differ by half an eV or more on such a carrier, even on one structure.", "These further numbers aren't settled. A state at a charge of 0 isn't counted, since a carrier is bound less than in r²SCAN with its self-interaction taken out. If it is counted, then by HSE06's own states, at +1, 0 and −1, (+1/0) lies 0.44 eV above the valence-band top, and (0/−1) lies 0.60 eV above the valence-band top.", "No starting structure put a second hole into the first one's distortion, so a state with two may lie lower than any here, which would deepen its level or add one."]}, "run_times": {"this_property": ["Our DFT code, r²SCAN single point (35 atoms, 24 k-points): 26 s on 4 vCPUs (AMD EPYC).", "Our DFT code, HSE06 single point with band energies (35 atoms, 24 k-points, bands at 3 k-points): 5.2 min on 16 vCPUs (AMD EPYC).", "Our DFT code, r²SCAN single point with band energies (35 atoms, 40 k-points, bands at 4 k-points): 15 s on 16 vCPUs (AMD EPYC).", "Our DFT code, r²SCAN DFPT Γ-point phonons, permittivity and Born charges with their ground state (35 atoms, 24 k-points, further k-points of its own for the field's response): 2.6 min on 16 vCPUs (AMD EPYC).", "Our DFT code, r²SCAN DFPT Γ-point phonons with their ground state (35 atoms, 80 k-points): 4.8 min on 16 vCPUs (AMD EPYC).", "pydefect, finite-size charge corrections, 12 runs: 2 to 6 s each on 4 vCPUs, summing to 36 s.", "Its runs, timed or not, include those on the perfect crystal, and the semilocal search for the defect's structures."]}}